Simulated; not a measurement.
{"formula": "GdCuOTe", "space_group": "P4/nmm", "property": "Mössbauer parameters", "of": {"nucleus": "155Gd"}, "method": {"name": "r²SCAN", "program": "dft", "known_error": "In our tests its isomer shifts missed 17 measured ones by 0.02 mm/s on average, of a range of 0.7."}, "notes": ["The parameters are for atoms at rest. Velocities are for the γ ray of 86.5 keV. The coupling is eQVzz, for the ground level's tabulated quadrupole moment Q of +1270 mb (Stone, IAEA, INDC(NDS)-0833, 2021).", "The isomer shift is against a source in SmPd₃, from the density at the nucleus by a straight line that is fitted to the measured shifts of 17 sites. Thirteen of those sites are in closely related silicides, and none is in an oxide. In our tests on three metals, Vzz was 0.4 to 1.6 times the measured one.", "Spin–orbit coupling is left out, which can move the gradients at and beside Gd and Te. In our tests it moved some heavy elements' by next to nothing, and Bi's in Bi₂Se₃ by over half.", "The gradients are those of the magnetic state, whose order, uneven filling of the orbitals or slight distortion can give a site a gradient or an asymmetry that the structure's symmetry forbids.", "The remaining notes are on the crystal's structure and ground state.", "The gap in r²SCAN is typically 20 to 30% too narrow, by our tests.", "With spin–orbit coupling a gap in r²SCAN is usually too narrow, so it needn't be nearer the real one than the gap without.", "r²SCAN can choose the wrong magnetic order, or give one to a crystal that really has none."], "values": {"sites": {"Gd": {"isomer_shift_mm_per_s": 0.55, "quadrupole_coupling_mm_per_s": 7.2, "Vzz_1e21_V_per_m2": 16.4, "asymmetry": 0, "Vzz_axis": "along c"}}}, "structure": {"origin_choice": 2, "cell": {"a": 4.021, "c": 9.378}, "sites": [["Gd", "2c", 0.25, 0.25, 0.3818], ["Cu", "2a", 0.75, 0.25, 0], ["O", "2b", 0.75, 0.25, 0.5], ["Te", "2c", 0.25, 0.25, 0.8167]], "relaxed_in": "r²SCAN", "starting_structure": "a calculated one from the Open Quantum Materials Database"}, "ground_state": {"method": "r²SCAN", "program": "dft", "energy_above_hull_meV_per_atom": 33, "magnetic_order": "antiferromagnetic"}, "notes_on_the_results": {"notes": ["No hyperfine field is given, since in our tests at Eu and Gd its contact part was 3 to 8 times the whole measured field."]}, "run_times": {"this_property": ["r²SCAN single point with electric field gradients (8 atoms, 256 k-points, spin-polarised): 2.6 min on 4 vCPUs (Intel Xeon)."]}}